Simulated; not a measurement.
{"property": "adsorption energy", "adsorbate": "CoCp(CO)2", "adsorbate_name": "dicarbonyl(cyclopentadienyl)cobalt", "adsorbate_formula": "C7H5CoO2", "surface": "Ru(0001), with a full layer of H in fcc hollows", "series": ["Adsorption of compounds of Co on Ru(0001), with a full layer of H in fcc hollows, changing the ligands", "Adsorption of CoCp(CO)2 on Ru(0001), changing how the surface is ended"], "definition": "The energy of the slab with one adsorbate, less those of the relaxed clean slab and the free adsorbate, so that a negative one means binding. It has no zero-point, thermal or spin–orbit term.", "method": "Plane-wave PAW DFT, with a dipole correction and Gaussian smearing of 0.2 eV, extrapolated to none. r²SCAN+rVV10 relaxed the slabs at a cutoff of 570 eV with a shifted 2×2 mesh, and their energies are single points with a shifted 3×3 mesh. rev-vdW-DF2 and vdW-DF2 each relaxed the lowest structure and its references again, with no search of its own (so a looser form may be lower in it) and with the slab scaled to its own lattice, at 510 eV (570 for vdW-DF2). The free adsorbate is in a box, at Γ with 0.01 eV of smearing, relaxed from a conformer that the learned potential OrbMol chose. The DFT code's cutoffs are the middle of a smooth edge, and its single points have its search for lower electronic states. The slab's runs have no spin, and that with the adsorbate was tested for a magnetic state.", "slab": "The slab was cut from the bulk crystal, with 4 atomic layers. The lowest 2 are held at the bulk's places. Its cell has 64 Ru and 16 H, and one adsorbate on one side, which is 0.99 per nm².", "search": "The learned potential PET-MAD with D3 and another learned potential proposed poses from 240 starts and 48 further moves. DFT took a few steps in 14 trials, and went on to relax 5. The search was for the whole molecule, and didn't look for its reactions, whose products may lie much lower. A further search with PET-MAD, from 80 more starts, let the molecule's ligands slip on its metal, and DFT's trials include its best whole poses. Starts were put in contact, so a barrier may lie between the gas and a structure here.", "known_errors": "This sort of face wasn't checked against measurements. On others r²SCAN+rVV10 mostly bound small adsorbates too strongly, with mean errors of 23% for atoms, radicals and CO on bare metals, 31% for other molecules there and 41% on bare conducting compounds. Against the RPA on its own structures, on Cu, Ru, Mo and TiN, r²SCAN+rVV10 bound molecules more strongly by 0.42 eV on average (44%, in 38 cases), and atoms and radicals by 0.45 eV (12%, in 17). rev-vdW-DF2 did so by 21% and 13%. In 70 random cases, two searches that were at least as thorough as this one differed by over 0.05 eV in five (by up to 1.2 eV, or about 50%), and in a sixth only one of them found a minimum with the molecule whole. So a lower structure is missed in a few per cent or more. In 25 cases, 1.3 to 2 times the area moved the energy by 0.02 eV on average (1%), and 0.19 at most. On ten metallic faces two more held layers moved CO's and O's energies by 0.06 eV on average (2%), and by 0.13 at most.", "adsorption_energy_eV": {"r²SCAN+rVV10": -0.66, "rev-vdW-DF2": -0.53, "vdW-DF2": -0.53}, "agreement": "The 3 functionals agree on the sign. They span 0.13 eV, or 20% of r²SCAN+rVV10's value.", "log10_of_the_desorption_rate_per_s": {"about": "Only an estimate, which takes the binding energy for the barrier. Its prefactor of 1e16 per second is assumed, and could be off by two or three powers of ten. Each 0.1 eV of error in the energy is about another, and r²SCAN+rVV10 mostly binds too strongly, so the true rate is probably higher, and may lie outside the range. A reaction may come first.", "150 °C": {"r²SCAN+rVV10": 8, "range_over_the_functionals": [8, 10]}, "300 °C": {"r²SCAN+rVV10": 10, "range_over_the_functionals": [10, 11]}}, "in_r²SCAN+rVV10": {"geometry": {"about": "A bond here is a distance within 0.4 Å of the sum of two covalent radii, or 0.3 Å with H.", "binding": "No atom of it is within bonding distance of the surface, and it has no ordinary hydrogen bond.", "pair_that_comes_nearest_to_a_bond_ang": {"adsorbate H to surface Ru": 3.14}, "height_of_its_lowest_O_over_the_outermost_Ru_ang": 3.6, "largest_move_in_the_slab_but_for_H_ang": {"Ru": 0.01}, "shortest_distance_to_its_periodic_images_ang": 5.67}, "parts_of_the_energy_eV": {"straining_the_slab": 0.0, "straining_the_adsorbate": 0.01, "between_its_periodic_images_without_the_slab": -0.02, "joining_the_two_in_those_shapes": -0.65}, "rVV10's_term_within_the_whole_eV": -0.5, "bader_charges_e": {"net_on_the_adsorbate's_atoms": 0.02}, "dipole_of_the_free_adsorbate_debye": 3.1, "work_function_clean_and_covered_eV": [5.08, 4.39], "d_band_centre_of_the_clean_site_from_the_fermi_level_eV": {"Ru": -1.82}, "other_relaxed_structures": [{"binding": "1 of its C is bonded to 1 Ru of the surface; its Co is bonded to 1 H of the surface.", "closest_bonds": ["adsorbate C (which had bonds to 1 Co and 1 O) to surface Ru (which had 3 H among its neighbours), 1.98 Å", "adsorbate Co (which had bonds to 7 C) to surface H (which had bonds to 3 Ru), 1.73 Å"], "energy_from_the_same_zero_eV": -0.32}], "structure": {"about": "In Å, from the slab's nearest atom, with z along the outward normal.", "cell_ang": [[10.788, 0.0, 0.0], [-5.394, 9.343, 0.0], [0.0, 0.0, 28.0]], "adsorbate": ["Co -0.52 3.04 3.18", "C -1.15 2.13 4.95", "C -2.26 2.60 4.20", "C -2.28 1.92 2.93", "C -1.16 1.07 2.88", "C -0.44 1.22 4.12", "H -0.86 2.44 5.94", "H -2.97 3.33 4.52", "H -3.00 2.07 2.15", "H -0.87 0.44 2.06", "H 0.47 0.71 4.37", "C -0.88 4.68 2.80", "O -1.12 5.78 2.58", "C 1.14 3.20 2.80", "O 2.27 3.32 2.58"], "nearest_atoms_of_the_slab": ["H 0.00 0.00 0.00", "H -4.06 2.34 0.01", "H -1.37 2.33 0.01", "H -2.71 0.00 0.01", "H -1.36 7.02 0.01", "H 1.34 2.32 0.01", "H 0.01 4.68 0.01", "H 2.69 4.68 0.01", "Ru -1.36 0.78 -1.03", "H -2.71 4.67 0.02", "H 4.04 2.34 0.01", "Ru -2.71 3.12 -1.02", "H -1.35 -2.33 0.01", "Ru -4.06 0.78 -1.02", "Ru -1.36 5.45 -1.03", "Ru 2.69 3.12 -1.02", "H 1.34 7.01 0.02", "Ru -0.01 -1.56 -1.02", "Ru 1.34 0.78 -1.02", "H -5.40 0.00 0.01"]}}, "as_the_other_functionals_relaxed_it": {"rev-vdW-DF2": {"lattice_longer_by_percent": 0.5, "distance_from_its_H_to_Ru_ang": 3.12}, "vdW-DF2": {"lattice_longer_by_percent": 3.6, "distance_from_its_H_to_Ru_ang": 3.41}}, "orbital_levels_from_the_vacuum_eV": {"about": "An empty level within 1.2 eV of the vacuum is left out.", "r²SCAN+rVV10": {"free_adsorbate": {"highest_filled": -5.24, "lowest_empty": -2.22}}}, "runs_below": "They are those on the slab with its adsorbate, and any that ran out of memory. The references' had like inputs, and are left out with their warnings. The first steps were stopped after six on purpose, which the DFT code can call a failure.", "run_times": ["relaxations with a learned potential, and not DFT (95 atoms): 36 s on one shared H100.", "search for poses with the learned potential PET-MAD-S 1.6.0 and D3, 2 runs (95 atoms): 1,031 to 1,403 s each on 16 vCPUs (AMD EPYC).", "r²SCAN+rVV10 first steps from several poses in the DFT code, 4 runs (95 atoms): 410 to 1,336 s each on 8 vCPUs (AMD EPYC, Intel Xeon).", "r²SCAN+rVV10 relaxation, 6 runs (95 atoms): 92 to 2,252 s each on 8 vCPUs (AMD EPYC, Intel Xeon).", "r²SCAN+rVV10 single point (95 atoms): 777 s on 16 vCPUs (AMD EPYC).", "r²SCAN+rVV10 single point, 3 runs (95 atoms): 362 to 1,310 s each on 8 vCPUs (AMD EPYC, Intel Xeon).", "rev-vdW-DF2 relaxation (95 atoms): 854 s on 8 vCPUs (AMD EPYC).", "rev-vdW-DF2 single point (95 atoms): 101 s on 8 vCPUs (AMD EPYC).", "vdW-DF2 relaxation (95 atoms): 1,641 s on 8 vCPUs (Intel Xeon).", "vdW-DF2 single point (95 atoms): 118 s on 8 vCPUs (AMD EPYC)."]}